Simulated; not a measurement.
{"formula": "Tl2SrUSe4", "space_group": "P2/m", "property": "refractive index and optical absorption", "method": {"name": "r²SCAN+rVV10 by independent particles, moved to HSE06's gap, without excitons, local fields, phonons or spin–orbit coupling", "program": "dft", "known_error": "We have no test on magnets, and in our tests on 54 other crystals with direct gaps over 1.2 eV, it missed the refractive index measured below the gap by 3% on average."}, "notes": ["Spin–orbit coupling, which is left out, splits a partly filled f shell, and may change the gap and this spectrum markedly.", "The onsets share the error of HSE06's gap. We have no test on such magnets, and in our tests on four magnetic dioxides of actinides HSE06 missed the measured gap by 0.3 eV on average.", "The remaining notes are on the crystal's structure and ground state.", "A partly filled 5f shell has several states in r²SCAN, and a calculation can end in one that is up to 0.1 eV per atom above the lowest, with another gap and another ranking of the magnetic orders.", "The ground state's moments on uranium are the spins alone, without the orbital moments that spin–orbit coupling brings. The real moments on uranium, and their order, may be quite different, or they may vanish.", "r²SCAN puts the filled 5f levels of uranium too high and the empty ones too low, so the real gap may be much wider than r²SCAN's.", "With spin–orbit coupling a gap in r²SCAN+rVV10 is usually too narrow, so it needn't be nearer the real one than the gap without.", "r²SCAN+rVV10 can choose the wrong magnetic order, or give one to a crystal that really has none."], "caution": "Some of these results are doubtful; see the notes after them.", "structure": {"cell": {"a": 7.462, "b": 4.318, "c": 7.996, "beta": 107.96}, "sites": [["Tl", "1a", 0, 0, 0], ["Tl", "1e", 0.5, 0.5, 0], ["Sr", "1f", 0, 0.5, 0.5], ["U", "1g", 0.5, 0, 0.5], ["Se", "2m", 0.2646, 0, 0.7126], ["Se", "2n", 0.2817, 0.5, 0.2902]], "relaxed_in": "r²SCAN+rVV10", "starting_structure": "a calculated one from the Alexandria database"}, "values": {"refractive_index_at_long_wavelengths": 2.53, "electronic_permittivity": 6.41, "refractive_index_at_589_nm": 2.74, "refractive_index_at_589_nm_by_polarisation": {"at 42° from a": 2.64, "along b": 2.78, "at 24° from c": 2.79}, "birefringence_at_long_wavelengths": 0.122, "birefringence_at_589_nm": 0.15, "abbe_number": null, "onset_of_direct_absorption_at_1_per_μm_eV": 2.32, "onset_above_band_gap_eV": 0.83, "onset_of_direct_absorption_at_10_per_μm_eV": 2.91, "direct_absorption_at_589_nm_per_μm": 0.022, "efficiency_of_an_ideal_solar_cell_0.5_μm_thick_by_direct_absorption_percent": 9.2}, "ground_state": {"method": "r²SCAN+rVV10", "program": "dft", "energy_above_hull_meV_per_atom": 19, "magnetic_order": "antiferromagnetic"}, "notes_on_the_results": {"notes": ["Every transition is moved up by 1.36 eV, which makes the least direct gap 2.06 eV, as in HSE06. The band gap in HSE06 is 1.49 eV, and without phonons nothing is absorbed between the two.", "The transition across r²SCAN+rVV10's least direct gap is forbidden or nearly so: its Kane energy 2|p|²/m is under 0.01 eV. The first transition at that point whose mean Kane energy is 1 eV or more lies 1.07 eV higher.", "Some polarisation reaches 1 per μm at 2.26 eV, and at 2.73 eV all of them do, a spread of 0.47 eV. The first polarisation lies along b and the last at 50° from c, 90° apart. In between, the strongest absorption falls back to 1.4 per μm, at 2.69 eV.", "Up to 9 eV, the mean ε₂, smoothed by 0.1 eV, has peaks of 2.4 at 3.0 eV and 13 at 5.8 eV.", "Light of 589 nm lies above the direct gap, so the index there is the real part of a complex one, which we haven't tested and which can change fast with the wavelength. The mean index rises by 0.1879 from 656 to 486 nm, for an Abbe number of 9.3, which doesn't count, since the crystal absorbs at or near those wavelengths.", "Sunlight (AM1.5G) offers 29.2 mA/cm² above the band gap of 1.49 eV, of which a film 500 nm thick on a mirror, with no reflection at its front, absorbs 8.6 by direct transitions. With only the radiative loss of a perfect absorber with that gap, a film's efficiency would be 9.2%. With so indirect a gap a real film also absorbs with a phonon's help, as silicon does, and could be far more efficient. That is as uncertain as the absorption near the edge.", "The shift exceeds the gap that it corrects, so the strength of the absorption near the edge is uncertain. Where that absorption is strong, the index is uncertain too, even at long wavelengths. In a magnet one shift for all transitions is crude, and those within an ion's own shell, which colour many such crystals, are missing. With Tl and uranium, spin–orbit coupling could lower the edge by anything from almost nothing to about 1.2 eV, and no value from this spectrum is corrected for that. If p, d or f levels of Tl and uranium form a band edge, spin–orbit coupling mixes them, which can brighten a weak or forbidden transition, though not one that parity forbids, and can shrink the spread between polarisations. r²SCAN+rVV10 misplaces the f levels of uranium, so the transitions from or to them are unreliable."]}, "run_times": {"this_property": ["HSE06 single point with band energies, with its SCF unconverged, 2 runs (16 atoms, 18 k-points, bands at 9 k-points, spin-polarised): 3.0 to 3.1 min each on 16 vCPUs (Intel Xeon).", "PBEsol+U single point, 2 runs (16 atoms, 6 k-points, spin-polarised): 29 s to 2.8 min each on 4 vCPUs (Intel Xeon).", "PBEsol+U search for the lowest filling of the orbitals (16 atoms, 6 k-points, spin-polarised, light settings): 9.8 min on 4 vCPUs (Intel Xeon).", "HSE06 single point with band energies (16 atoms, 18 k-points, bands at 9 k-points, spin-polarised): 34 min on 16 vCPUs (AMD EPYC).", "r²SCAN+rVV10 single point with independent-particle optics, 2 runs (16 atoms, 80 k-points, spin-polarised): 4.5 min (1 k-point for the optics, 60 empty bands) and 69 min (120 empty bands, k·p interpolation between the k-points) on 16 vCPUs (Intel Xeon).", "Together these used 31 vCPU-hours."]}}